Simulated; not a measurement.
{"formula": "CsNaAg2Cl4", "space_group": "I222", "property": "Bader charges", "method": {"name": "r²SCAN+rVV10, with Bader's analysis of the density", "program": "our DFT code", "known_error": "In our tests on over 100 crystals, our DFT code's and VASP's mean charges of an element differed by 0.01 e in the median, and by about 0.3 e at most, in perchlorates, where our DFT code's match a calculation with all the electrons."}, "notes": ["A Bader charge is not an oxidation state: in a salt it's usually smaller, and in an alloy it also counts how the atoms share the space.", "Our own script averages the atoms' charges, and gives any maximum of the density on a bond between two like atoms of a non-metal or metalloid to those atoms.", "The remaining notes are on the crystal's structure and ground state.", "r²SCAN+rVV10 puts Cu's and Ag's filled d levels too high, so such a compound's gap is typically 1 to 2 eV too narrow, and can close."], "values": {"mean_charges_e": {"Cs": 0.85, "Na": 0.88, "Ag": 0.52, "Cl": -0.69}, "mean_basin_volumes_Å3": {"Cs": 34.8, "Na": 10.0, "Ag": 23.6, "Cl": 32.7}}, "structure": {"cell": {"a": 7.087, "b": 7.644, "c": 8.439}, "sites": [["Cs", "2a", 0, 0, 0], ["Na", "2c", 0, 0, 0.5], ["Ag", "4j", 0, 0.5, 0.175], ["Cl", "8k", 0.2301, 0.1905, 0.3197]], "relaxed_in": "r²SCAN+rVV10", "starting_structure": "a calculated one from the Alexandria database"}, "ground_state": {"method": "r²SCAN+rVV10", "program": "our DFT code", "energy_above_hull_meV_per_atom": 65, "magnetic_order": "none"}, "notes_on_the_results": {"notes": ["The basins leave out 3% of the cell, where the density is under 0.001 electrons per bohr³."]}, "run_times": {"this_property": ["Our DFT code, r²SCAN+rVV10 single point with Bader charges (8 atoms, 192 k-points): 21 s on 4 vCPUs (Intel Xeon)."]}}